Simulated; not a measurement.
{"formula": "NaCo(SO4)2", "space_group": "C2/m", "property": "effective masses", "method": {"name": "r²SCAN+U without spin–orbit coupling or phonons, as the bare bands' conductivity masses, averaged over each edge's carriers at 300 K", "program": "The DFT code and BoltzTraP2 26.3.1"}, "notes": ["A carrier's mass is the harmonic mean over directions.", "The distance to the next band is the least at one k-point, among the states within 0.1 eV of the edge.", "The masses are averaged over magnetic domains.", "The moments are held in their order, which a real crystal may have lost at 300 K. Another order, even of nearly the same energy, can halve or double a heavy mass.", "Values are capped at 50 mₑ. A heavier mass is only rough, and the interpolation's noise can make it far too light.", "These masses can depend strongly on the U, and with the same U two codes differed by a quarter in one of our tests. Real carriers in such a crystal may hop as small polarons, which are left out.", "The remaining notes are on the crystal's structure and ground state.", "In our tests on oxides, the gap in r²SCAN with a U missed measured ones by 0.5 eV on average, and was about as often too wide as too narrow.", "r²SCAN+U can choose the wrong magnetic order, or give one to a crystal that really has none."], "caution": "Some of these results are doubtful; see the notes after them.", "values": {"electron_mass_mₑ": 5.1, "electron_masses_by_direction_mₑ": {"along a": 2.6, "along b": 5.1, "normal to the ab plane": "over 50"}, "electron_density_of_states_mass_mₑ": 7.7, "effective_density_of_conduction_states_at_300_K_per_cm3": 5.4e+20, "distance_to_the_next_conduction_band_of_its_spin_eV": 0.51, "hole_mass_mₑ": 3.7, "hole_masses_by_direction_mₑ": {"at 12° from [10−1]": 2.3, "along b": 3.2, "at 5° from [101]": 15}, "hole_density_of_states_mass_mₑ": 5.3, "effective_density_of_valence_states_at_300_K_per_cm3": 3.1e+20, "distance_to_the_next_valence_band_of_its_spin_eV": 0.08}, "structure": {"cell": {"a": 7.946, "b": 5.191, "c": 7.025, "beta": 92.21}, "sites": [["Na", "2a", 0, 0, 0], ["Co", "2c", 0, 0, 0.5], ["S", "4i", 0.361, 0, 0.719], ["O", "4i", 0.2423, 0, 0.5505], ["O", "4i", 0.2813, 0, 0.8995], ["O", "8j", 0.0294, 0.2665, 0.2954]], "relaxed_in": "r²SCAN+U (U = 2.3 eV on Co)", "starting_structure": "a calculated one, made by putting other elements into a structure from the Materials Project or the Crystallography Open Database and relaxing it with the learned potential PET-OMat"}, "ground_state": {"method": "r²SCAN+U", "program": "dft", "energy_above_hull_meV_per_atom": 13, "magnetic_order": "antiferromagnetic", "kind_of_order_is_decided_in_this_method": false}, "notes_on_the_results": {"notes": ["Electrons: 2.57 mₑ along a, 5.07 along b and 570 normal to the ab plane, with a harmonic mean of 5.10. Their density-of-states mass, with all bands and valleys, is 7.69 mₑ. At the edge's own wavevector, the next band of its spin lies 0.63 eV higher. Among the states within 0.1 eV of the edge, that vertical distance falls to about 0.51 eV.", "The gap of these bands, 0.92 eV, is well under HSE06's, 2.24, but HSE06 can overstate the gaps of such compounds, so either may be the nearer.", "The magnetic cell is twice as large as the crystal's primitive cell. That folds the bands, so the next band can be the same one, brought from another wavevector."], "on_the_method": {"known_error": "We have no test on magnets or on bands as narrow as its electrons' and holes', whose masses depend strongly on the functional and the U, and whose real carriers often hop as small polarons."}}, "run_times": {"this_property": ["r²SCAN+U single point with band energies, 5 runs (24 atoms, 144 k-points, spin-polarised): from 15 s (bands at 14 k-points) to 2.1 min (bands at 320 k-points) on 16 vCPUs, summing to 4.9 min.", "BoltzTraP2, band interpolation and Boltzmann transport (24 atoms, 12 bands, 362 irreducible k-points): 10 s on 4 vCPUs (AMD EPYC).", "Together these used 79 vCPU-minutes."]}}